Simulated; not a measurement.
{"formula": "YZnSn", "space_group": "P6_3/mmc", "property": "electron–phonon coupling and superconductivity", "method": {"name": "Harmonic phonons and their coupling to the electrons by linear response in PBEsol, with spin–orbit coupling, and then the isotropic Eliashberg equations, with an assumed μ* of 0.13, the conventional value (arXiv:cond-mat/9604124), which we take at the phonons' root mean square energy", "program": "dft", "known_error": "In our tests on 11 heavy superconductors it gave 0.4 to 3.4 times the measured transition temperatures, and typically 0.8 times."}, "notes": ["The mesh of phonons stands for a supercell 13 Å wide. The electrons' smearing of 0.4 eV, with which the phonons were calculated, can hide a weak charge-density wave. For the sums over the Fermi surface, the phonons and their coupling were interpolated onto a much denser mesh.", "A transition temperature of zero means that none was found down to 0.1 K.", "It's in PBEsol since we don't run r²SCAN's linear response with spin–orbit coupling."], "caution": "Some of these results are doubtful; see the notes after them.", "structure": {"cell": {"a": 4.454, "c": 16.166}, "sites": [["Y", "2a", 0, 0, 0], ["Y", "2b", 0, 0, 0.25], ["Zn", "4f", "1/3", "2/3", 0.1611], ["Sn", "4f", "1/3", "2/3", 0.6145]], "relaxed_in": "r²SCAN", "starting_structure": "a calculated one from the Materials Project"}, "values": {"electron_phonon_coupling_lambda": 0.13, "lambda_by_the_element_that_moves": {"Y": 0.04, "Zn": 0.04, "Sn": 0.04}, "three_lowest_branches_share_of_lambda_percent": 10, "most_strongly_coupled_share_of_the_zone_that_gives_half_of_lambda_percent": 41, "superconducting_temperature_K": 0.0, "superconducting_temperature_at_other_mu_star_K": {"0.10": 0, "0.16": 0}, "superconducting_temperature_anisotropic_K": 0.0, "sommerfeld_coefficient_with_phonon_enhancement_mJ_per_K2_per_mol_of_formula_units": 1.4, "states_of_both_spins_at_fermi_level_per_eV_per_atom": 0.17, "plasma_energy_eV": 2.6, "root_mean_square_fermi_speed_1e6_m_per_s": 0.58, "coupling_weighted_logarithmic_mean_phonon_energy_meV": 14, "coupling_weighted_root_mean_square_phonon_energy_meV": 17, "lambda_times_mean_square_phonon_energy_meV2": 35, "phonon_energy_below_which_half_of_lambda_lies_meV": 16, "highest_phonon_energy_meV": 27}, "ground_state": {"method": "r²SCAN", "program": "dft", "energy_above_hull_meV_per_atom": 0, "magnetic_order": "none"}, "notes_on_the_results": {"notes": ["The values aren't for the structure given, but for the one to which it relaxes again in PBEsol without spin–orbit coupling, where its volume is 3.9% smaller and its cell's proportions change by 3%.", "With an eighth of the points on the mesh for the Fermi surface, λ comes out 1% higher. The full mesh's density of states is within 3% of the converged one. The phonons' own mesh wasn't refined. The phonons were calculated directly at none of the wavevectors that would double the primitive cell, so an instability there could be missed."]}, "run_times": {"this_property": ["PBEsol single point, 2 runs (12 atoms): 8 s (50 k-points) and 16 s (484 k-points) on 4 vCPUs (AMD EPYC).", "PBEsol relaxation (12 atoms, 243 k-points, 7 steps): 24 s on 4 vCPUs (AMD EPYC).", "PBEsol+SOC DFPT electron–phonon coupling with its ground state, Boltzmann resistivity and Eliashberg equations (12 atoms, 72 k-points, 9-point q-mesh, 1,944-point fine k- and q-mesh): 3.3 h on 60 vCPUs (Intel Xeon).", "Together these used 199 vCPU-hours."]}}